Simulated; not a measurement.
{"formula": "Rb4GaBr7", "space_group": "C2", "property": "effective masses", "method": {"name": "r²SCAN+rVV10 without spin–orbit coupling or phonons, as the bare bands' conductivity masses, averaged over each edge's carriers at 300 K", "program": "The DFT code and BoltzTraP2 26.3.1", "known_error": "We have no test on bands as narrow as its holes', whose masses depend strongly on the functional, and whose real carriers often hop as small polarons, while in our tests the electrons' masses of 12 semiconductors were 8% off HSE06's."}, "notes": ["A carrier's mass is the harmonic mean over directions.", "The distance to the next band is the least at one k-point, among the states within 0.1 eV of the edge.", "A density-of-states mass gives the effective density of states at 300 K, and can lie under the conductivity mass where a band isn't parabolic.", "Values are capped at 50 mₑ. A heavier mass is only rough, and the interpolation's noise can make it far too light.", "The remaining notes are on the crystal's structure and ground state.", "The gap of a halide in r²SCAN+rVV10 is typically 25 to 35% too narrow, by our tests."], "values": {"electron_mass_mₑ": 1.3, "electron_masses_by_direction_mₑ": {"at 4° from a": 0.83, "at 4° from the normal to the ab plane": 1.7, "along b": 1.8}, "electron_density_of_states_mass_mₑ": 1.1, "effective_density_of_conduction_states_at_300_K_per_cm3": 3e+19, "conduction_bottom_at": "Γ", "distance_to_the_next_conduction_band_eV": 1.74, "hole_mass_mₑ": 19, "hole_masses_by_direction_mₑ": {"at 2° from a": 8.7, "along b": 36, "at 2° from the normal to the ab plane": "over 50"}, "hole_density_of_states_mass_mₑ": 12, "effective_density_of_valence_states_at_300_K_per_cm3": 1.1e+21, "valence_top_at": "Γ", "distance_to_the_next_valence_band_eV": 0.18}, "structure": {"cell": {"a": 14.531, "b": 6.832, "c": 10.135, "beta": 118.89}, "sites": [["Rb", "4c", 0.1293, 0, 0.8153], ["Rb", "4c", 0.1446, 0.5075, 0.5046], ["Ga", "2a", 0, 0.5137, 0], ["Br", "2a", 0, 0.1745, 0], ["Br", "4c", 0.1009, 0.5038, 0.8221], ["Br", "4c", 0.1225, 0.0104, 0.4754], ["Br", "4c", 0.1398, 0.6959, 0.1774]], "relaxed_in": "r²SCAN+rVV10", "starting_structure": "a calculated one from the Alexandria database"}, "ground_state": {"method": "r²SCAN+rVV10", "program": "dft", "energy_above_hull_meV_per_atom": 72, "magnetic_order": "none"}, "notes_on_the_results": {"notes": ["Holes, whose edge lies at Γ: 8.66 mₑ at 2° from a, 35.5 along b and 68 at 2° from the normal to the ab plane, with a harmonic mean of 19.0. Their density-of-states mass, with all bands and valleys, is 12.1 mₑ. At the edge's own wavevector, the next band lies 0.25 eV lower. Among the states within 0.1 eV of the edge, that vertical distance falls to about 0.18 eV."]}, "run_times": {"this_property": ["r²SCAN+rVV10 single point with band energies, 5 runs (12 atoms, 30 k-points): from 5 s (bands at 37 k-points) to 41 s (bands at 176 k-points) on 16 vCPUs, summing to 2.4 min.", "BoltzTraP2, band interpolation and Boltzmann transport (12 atoms, 6 bands, 284 irreducible k-points): 5 s on 4 vCPUs (AMD EPYC).", "Together these used 38 vCPU-minutes."]}}